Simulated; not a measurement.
{"formula": "LaBi3S6", "space_group": "P2_1/m", "property": "vacancy", "of": {"defect": "S vacancy", "site": ["S", "2e", 0.5823, 0.25, 0.4063], "charge": 0}, "method": {"name": "r²SCAN+rVV10 supercell, relaxed in a fixed cell", "program": "dft", "known_error": "In 25 pure metals the vacancy's energy was 0.3 eV from the measured one on average and up to 1.1 eV off, and five vacancies other than O's in compounds with a gap were 0.2 to 1.1 eV too low; no alloy or metallic compound was checked, and of magnetic compounds only two oxides, whose O vacancies were 0.3 and 0.9 eV too high."}, "notes": ["It is in a supercell of 60 atoms that repeats every 11.5 Å.", "In the compound the chemical potential of S is at most its element's, and wherever it is lower, the vacancy costs less by as much.", "Only the neutral defect was calculated, though in a crystal with a gap a charged one may cost less.", "An element's sites are numbered in the order in which the structure lists them.", "The values leave out spin–orbit coupling.", "The remaining notes are on the crystal's structure and ground state.", "Without spin–orbit coupling, the gap in r²SCAN+rVV10 of a compound of Pb, Bi or Po can be far wider than the real one, as it is in PbTe and Bi₂Te₃.", "With spin–orbit coupling a gap in r²SCAN+rVV10 is usually too narrow, so it needn't be nearer the real one than the gap without."], "values": {"formation_energy_with_its_atom_put_in_its_element_eV": 1.95, "the_same_with_no_atom_moved_eV": 2.32, "element_as": "orthorhombic S₈ (space group Fddd)", "change_of_net_moment_muB": 0.0}, "structure": {"cell": {"a": 11.668, "b": 4.03, "c": 11.524, "beta": 106.64}, "sites": [["La", "2e", 0.1902, 0.25, 0.0418], ["Bi", "2e", 0.3346, 0.25, 0.4365], ["Bi", "2e", 0.5932, 0.25, 0.1546], ["Bi", "2e", 0.9818, 0.25, 0.6888], ["S", "2e", 0.1168, 0.25, 0.4721], ["S", "2e", 0.2521, 0.25, 0.8032], ["S", "2e", 0.5823, 0.25, 0.4063], ["S", "2e", 0.6097, 0.25, 0.9276], ["S", "2e", 0.7804, 0.25, 0.7535], ["S", "2e", 0.9628, 0.25, 0.1131]], "relaxed_in": "r²SCAN+rVV10", "starting_structure": "a calculated one from the Open Quantum Materials Database"}, "ground_state": {"method": "r²SCAN+rVV10", "program": "dft", "energy_above_hull_meV_per_atom": 3, "magnetic_order": "none"}, "notes_on_the_results": {"notes": ["Of the sites that DFT relaxed, the cheapest is S3.", "Relaxing moves the nearest atoms: 4 Bi by 0.06 to 0.28 Å inwards. The only distance that shortens by 0.4 Å or more, to under 3.6 Å, is Bi–Bi, from 4.03 to 3.53 Å.", "The crystal's gap in r²SCAN+rVV10 is 1.64 eV, and the vacancy leaves 2.0 electrons in it, about 0.3 eV above the valence band.", "A learned potential (PET-OMat) gave DFT its first guesses, and found no other low minimum by pushing the atoms around this vacancy. Also relaxed: S1, 0.02 eV higher (its largest move is Bi's 0.34 Å); S2, 0.08 eV higher (its largest move is Bi's 0.32 Å, its shortest new contact is Bi–Bi at 3.49 Å and its highest filled level lies about 0.6 eV above the valence band); S5, 0.30 eV higher (its largest move is Bi's 0.49 Å); S4, 0.51 eV higher; S6, 1.13 eV higher."]}, "run_times": {"this_property": ["The learned potential PET-OMat, relaxations of a supercell with a vacancy (59 atoms, 6 defect positions): 68 s on 16 vCPUs (AMD EPYC).", "r²SCAN+rVV10 relaxation in a fixed cell, 13 runs (4 k-points): from 21 s (59 atoms, 5 steps) to 41 s (59 atoms, 12 steps) on 16 vCPUs (AMD EPYC), summing to 6.1 min.", "r²SCAN+rVV10 single point, 35 runs: from 7 s (20 atoms, 36 k-points) to 29 s (59 atoms, 4 k-points, spin-polarised) on 16 vCPUs (AMD EPYC), summing to 12 min.", "r²SCAN+rVV10 single point (20 atoms, 12 k-points): 13 s on 4 vCPUs (AMD EPYC).", "Together these used 5.2 vCPU-hours.", "Its runs, timed or not, include those on the perfect crystal, but not any shared ones behind its element's energy."]}}